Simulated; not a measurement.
{"formula": "Cr2SnTeO8", "space_group": "Cmmm", "property": "surface energy and band edges", "of": {"face": "(0 1 0)", "termination": "2 O, with Cr2SnTeO4 at 1.28 Å beneath it as cut"}, "method": {"name": "r²SCAN+U (U = 1 eV on Cr) on a slab, with HSE06 for the band edges that are marked so", "program": "dft", "known_error": "Magnets with a gap are untested, and on ten faces of other crystals ionisation energies were on average 0.8 eV too low in r²SCAN and 0.4 eV off in HSE06, and up to 1.7 and 1.1 too low. No slab in those tests had a U."}, "notes": ["The slab was started in the crystal's magnetic order, and no other was tried at the face.", "The moments are sizes, for each element's outermost atoms, however deep those lie. Each is within a sphere whose radius is about 0.4 of its atom's shortest bond, so a change in that bond at the face changes the value by that alone.", "The cut breaks 10.1 Cr–O (2.00 Å) bonds per nm², for the two new faces together.", "With a U, the d or f electrons at a face may have several states, and no other was sought.", "The slab is bare and stoichiometric. A learned potential (PET-OMat) chose its cut and starting positions, from which r²SCAN+U relaxed it, with its middle held. A reconstruction may have been missed.", "The values leave out spin–orbit coupling.", "The remaining notes are on the crystal's structure and ground state.", "In our tests on oxides, the gap in r²SCAN with a U missed measured ones by 0.5 eV on average, and was about as often too wide as too narrow.", "r²SCAN+U can choose the wrong magnetic order, or give one to a crystal that really has none."], "values": {"surface_energy_J_per_m2": 0.91, "ionisation_energy_eV": 6.99, "electron_affinity_eV": 5.56, "ionisation_energy_hse06_eV": 7.99, "electron_affinity_hse06_eV": 5.23, "gap_at_face_eV": 1.44, "tensile_surface_stress_averaged_over_directions_N_per_m": 1.3, "outer_atoms_move_out_from_slab_middle_A": {"O": 0.03}, "moment_within_spheres_of_topmost_atoms_μB": {"Cr": 2.38}, "their_moment_within_spheres_in_the_crystal_μB": {"Cr": 2.42}}, "structure": {"cell": {"a": 6.409, "b": 6.563, "c": 6.199}, "sites": [["Cr", "4k", 0, 0, 0.2492], ["Sn", "2b", 0.5, 0, 0], ["Te", "2c", 0.5, 0, 0.5], ["O", "4g", 0.1885, 0, 0], ["O", "4h", 0.2008, 0, 0.5], ["O", "8n", 0, 0.3051, 0.2651]], "relaxed_in": "r²SCAN+U (U = 1 eV on Cr)", "starting_structure": "a calculated one from the Alexandria database", "slab": {"atoms": 144, "thickness_A": 19.7, "surface_cell": {"a": 8.92, "b": 8.92, "gamma": 88.1}}}, "ground_state": {"method": "r²SCAN+U", "program": "dft", "energy_above_hull_meV_per_atom": 44, "magnetic_order": "antiferromagnetic"}, "run_times": {"this_property": ["The learned potential PET-OMat, first guess at the structure, which DFT may not use (24 atoms): 13 s on 4 vCPUs (AMD EPYC).", "The learned potential PET-OMat, screening and relaxations of candidate slabs, 6 runs: from 10 s (at most 96 atoms) to 4.3 min (at most 200 atoms, 5 faces) on 16 vCPUs, summing to 15 min.", "r²SCAN+U relaxation in a fixed cell, 6 runs (spin-polarised, cell with vacuum): from 60 s (96 atoms, 4 k-points, 5 steps) to 5.4 min (144 atoms, 6 k-points, 5 steps) on 16 vCPUs, summing to 16 min.", "r²SCAN+U single point, 15 runs (spin-polarised): from 12 s (24 atoms, 72 k-points) to 7.6 min (24 atoms, 960 k-points) on 16 vCPUs, summing to 35 min.", "r²SCAN+U single point (192 atoms, 30 k-points, spin-polarised, cell with vacuum): 8.4 min on 32 vCPUs (AMD EPYC).", "r²SCAN+U single point with band energies, 3 runs (144 atoms, spin-polarised, cell with vacuum): from 5.6 min (9 k-points, bands at 13 k-points) to 11 min (16 k-points, bands at 10 k-points) on 16 vCPUs (Intel Xeon), summing to 26 min.", "r²SCAN+U single point with band energies (24 atoms, 30 k-points, bands at 1 k-point, spin-polarised): 11 s on 4 vCPUs (AMD EPYC).", "HSE06 single point with band energies (24 atoms, 30 k-points, bands at 2 k-points, spin-polarised): 59 s on 16 vCPUs (Intel Xeon).", "HSE06 single point, 3 runs (96 atoms, 4 k-points, spin-polarised, cell with vacuum): 8.4 to 9.2 min each on 16 vCPUs (Intel Xeon), summing to 27 min.", "Together these used 36 vCPU-hours.", "These runs were for 4 cuts of its faces together."]}}